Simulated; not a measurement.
{"formula": "ZrMo5", "space_group": "C2/m", "property": "relaxed structure and formation energy", "method": {"name": "r²SCAN", "program": "dft", "known_error": "On alloys and other crystals with few anions or none in our tests, it missed measured formation enthalpies by 0.05 eV per atom and volumes by 1.5% on average. Its competing phases and elements may have used any of our builds. Put on one zero, their energies agreed within 0.13 meV per atom in nine of ten, but about one magnetic run in fifty ended in another state."}, "notes": ["A learned potential took the relaxation's first steps, and DFT finished it. No distortion of lower symmetry was looked for, except any that an order of spins or orbitals brings, so the crystal may be unstable against one.", "The hull is built from a list of measured and predicted phases of these elements, in the same method. Most of those were relaxed by a learned potential and then loosely by DFT, which in a few left the potential's cell as it was.", "In our tests the cohesive energies of 22 transition metals missed by 0.4 eV per atom on average, and a compound carries its elements' errors in proportion.", "The states at the Fermi level are averaged over about 0.1 eV.", "A label such as Mo1 counts that element's sites, in the structure's order.", "The formation energy is relative to ω-Zr (lower in r²SCAN than its usual form) and bcc Mo.", "Our list of phases has no other structure of this formula, so none was compared."], "structure": {"cell": {"a": 10.174, "b": 3.195, "c": 6.418, "beta": 108.62}, "sites": [["Zr", "2a", 0, 0, 0], ["Mo", "2c", 0, 0, 0.5], ["Mo", "4i", 0.3273, 0, 0.6572], ["Mo", "4i", 0.33, 0, 0.1726]], "relaxed_in": "r²SCAN", "before_relaxation": {"source": "a calculated one from the Alexandria database", "space_group": "C2/m", "cell": {"a": 10.2, "b": 3.21, "c": 6.44, "beta": 108.49}, "sites": [["Zr", "2a", 0, 0, 0], ["Mo", "2c", 0, 0, 0.5], ["Mo", "4i", 0.3278, 0, 0.6573], ["Mo", "4i", 0.3301, 0, 0.1722]]}}, "values": {"formation_energy_eV_per_atom": -0.012, "energy_above_hull_meV_per_atom": 53, "cohesive_energy_eV_per_atom": 5.65, "band_gap_eV": 0.0, "states_at_fermi_level_per_eV_per_atom": 0.49, "unenhanced_sommerfeld_coefficient_mJ_per_K2_per_mol_of_atoms": 1.15, "density_g_per_cm3": 9.59, "volume_Å3_per_atom": 16.47, "magnetic_order": "none", "dimensions_of_bonding": 3, "is_polar": false, "nearest_neighbours_Å": {"Mo–Mo": 2.66, "Zr–Mo": 2.83}, "neighbours": {"Zr": "12 Mo (8 at 2.83, 2 at 3.18 and 2 at 3.21 Å) and 2 Zr at 3.19 Å", "Mo1": "12 Mo (8 at 2.76 to 2.79 and 4 at 3.16 to 3.19 Å) and 2 Zr at 3.21 Å", "Mo2": "12 Mo at 2.66 to 3.30 Å and 2 Zr at 2.83 Å", "Mo3": "11 Mo at 2.72 to 3.30 Å and 3 Zr (2 at 2.83 and 1 at 3.18 Å)"}, "lowest_mixture_of_other_formulas": [{"formula": "ZrMo2", "space_group": "Fd-3m", "share_of_atoms": 0.5, "formation_energy_eV_per_atom": -0.13, "structure_is_from": "the Materials Project"}, {"formula": "Mo", "share_of_atoms": 0.5}], "energy_above_that_mixture_meV_per_atom": 53}, "notes_on_the_results": {"notes": ["The relaxed crystal is itself among the listed phases, one from Alexandria.", "No lower state came from starting with parallel spins."]}, "run_times": {"relaxation_and_ground_state": ["The learned potential PET-MAD, first guess at the structure, which DFT may not use (6 atoms): 15 s on 4 vCPUs (Intel Xeon).", "r²SCAN single point, 5 runs (6 atoms): from 11 s (108 k-points, spin-polarised) to 24 s (972 k-points) on 4 vCPUs (AMD EPYC), summing to 80 s.", "r²SCAN relaxation, 2 runs (6 atoms): 8 s (432 k-points, 6 steps) and 16 s (972 k-points, 5 steps) on 16 vCPUs (AMD EPYC).", "r²SCAN single point with band energies (6 atoms, 480 k-points, bands at 614 k-points): 10 s on 16 vCPUs (AMD EPYC).", "Together these used 15 vCPU-minutes."]}}